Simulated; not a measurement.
{"formula": "LaMgCu2Zn", "space_group": "I-4m2", "property": "electric field gradients and quadrupole couplings", "method": {"name": "r²SCAN", "program": "dft", "known_error": "In our tests on 74 crystals, 83 quadrupole couplings of various elements lay typically 10% from the measured ones, and within 25% four times in five, though small ones can be far off."}, "notes": ["The gradients are for atoms at rest. Vzz is the tensor's principal value of largest size. A coupling is the size of eQVzz/h, for the isotope's tabulated quadrupole moment Q (Stone, IAEA, INDC(NDS)-0833, 2021)."], "caution": "Some of these results are doubtful; see the notes after them.", "values": {"sites": {"La": {"Vzz_1e21_V_per_m2": 2.67, "asymmetry": 0.0, "isotope": "139La", "quadrupole_coupling_size_MHz": 13.3, "highest_NQR_line_MHz": 2.85}, "Mg": {"Vzz_1e21_V_per_m2": -0.83, "asymmetry": 0.0, "isotope": "25Mg", "quadrupole_coupling_size_MHz": 3.98, "highest_NQR_line_MHz": 1.19}, "Cu": {"Vzz_1e21_V_per_m2": -4.37, "asymmetry": 0.51, "Vzz_axis": "along c (towards a neighbouring Cu)", "isotope": "63Cu", "quadrupole_coupling_size_MHz": 23.2, "highest_NQR_line_MHz": 12.1}, "Zn": {"Vzz_1e21_V_per_m2": -3.27, "asymmetry": 0.0, "isotope": "67Zn", "quadrupole_coupling_size_MHz": 9.64, "highest_NQR_line_MHz": 2.89}}}, "structure": {"cell": {"a": 4.035, "c": 11.879}, "sites": [["La", "2a", 0, 0, 0], ["Mg", "2c", 0, 0.5, 0.25], ["Cu", "4e", 0, 0, 0.394], ["Zn", "2d", 0, 0.5, 0.75]], "relaxed_in": "r²SCAN", "starting_structure": "a calculated one from the Alexandria database"}, "ground_state": {"method": "r²SCAN", "program": "dft", "energy_above_hull_meV_per_atom": 50, "magnetic_order": "none"}, "notes_on_the_results": {"notes": ["By Löwdin's projections, Cu's d orbitals hold 9.77 electrons, and dxy + dx²−y² − (dxz + dyz)/2 − dz² is −0.01, with z along the axis of Vzz. These counts move charge from anions to cations, so they compare only between sites with like neighbours, and to about 0.03 electron. A positive imbalance makes Vzz more positive, but uneven p orbitals, which aren't counted, often outweigh it.", "At La, Mg and Zn, a coarser mesh of k-points may change the gradient by up to a quarter, or by 0.04 × 10²¹ V/m² where it is small."]}, "run_times": {"this_property": ["r²SCAN single point with electric field gradients, 2 runs (5 atoms): 33 s (1,944 k-points) and 64 s (4,000 k-points) on 4 vCPUs (AMD EPYC).", "r²SCAN single point (5 atoms, 864 k-points): 20 s on 4 vCPUs (AMD EPYC).", "Together these used 7.8 vCPU-minutes."]}}